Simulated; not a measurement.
{"formula": "CeRu2Si2", "space_group": "I4/mmm", "property": "the elastic constants, and the bulk, shear and Young's moduli", "method": {"name": "small strains, starting from the crystal as relaxed in vdW-DF-cx", "program": "VASP 6.6.1", "run_in": "vdW-DF-cx", "as_run": ["VASP strained the relaxed crystal, in vdW-DF-cx."], "in_general": "The cell is strained slightly along each independent direction, its atoms are relaxed, and the elastic constants are read from the stresses, in the ground state's own method and magnetic order. The moduli are Hill's means for a dense polycrystal at 0 K. They say how a perfect crystal gives at first, and nothing of when it yields or breaks. Our DFT code, VASP or ABINIT gives the forces and stresses, and our own scripts fit the constants to them. Outside our DFT code they also relax the atoms, and they correct VASP's stress for its cutoff."}, "notes": ["VASP strained the relaxed crystal, in vdW-DF-cx."], "structure": {"cell": {"a": 4.169, "c": 9.605}, "sites": [["Ce", "2a", 0, 0, 0], ["Ru", "4d", 0, 0.5, 0.25], ["Si", "4e", 0, 0, 0.3689]], "relaxed_in": "vdW-DF-cx", "starting_structure": "a measured one from the Crystallography Open Database"}, "values": {"bulk_modulus_in_GPa": 161, "shear_modulus_in_GPa": 78, "Young's_modulus_in_GPa": 201}, "notes_on_the_results": {"notes": ["Elastic constants in GPa (atoms relaxed under strains of about 2%, x along a and y in the plane of a and b): C₁₁ = 256, C₁₂ = 155, C₁₃ = 97.6, C₃₃ = 241, C₄₄ = 75.2, C₆₆ = 120.", "A polycrystal, by Hill's mean: bulk modulus 161 GPa, shear modulus 77.9 GPa, Young's modulus 201 GPa, Poisson's ratio 0.29."]}, "run_times": {"this_calculation": ["The learned potential PET-OMat, finite-difference Hessian to precondition DFT's relaxation, 4 runs (5 atoms): 10 to 11 s each on 4 vCPUs (AMD EPYC), summing to 42 s.", "VASP, vdW-DF-cx relaxation in a fixed cell for the elastic constants, 4 runs (5 atoms, 16×16×16 k-mesh): from 17 min (2 steps) to 1.9 h (3 steps) on 16 vCPUs, summing to 3.8 h.", "Together these used 61 vCPU-hours."]}}